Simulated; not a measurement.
{"formula": "SrSnGeBr6", "space_group": "P4_2nm", "property": "orbital make-up of the electronic states", "method": {"name": "r²SCAN+rVV10, with Löwdin's projections of the states", "program": "our DFT code", "known_error": "In our tests on 61 crystals, our DFT code and VASP agreed within 0.05 eV on a centre and 1 point on a share nine times in ten, but another choice of orbitals often changes a share by 10 to 60% of itself, and typically moves a centre by 0.1 eV, or by 0.3 for an early metal's d and 0.7 for a metal's p."}, "notes": ["Our DFT code projects the states on free atoms' orbitals, made orthogonal by Löwdin's method, and our own script averages over energy, so counts and shares are approximate.", "A shell's centre is the mean energy of the middle 80% of its filled states, over all its element's atoms, and its marks are the means around their 10% and 90% points. Its count includes its share of the bonds, so a formally empty shell has one too.", "Energies are from the valence-band top, and states are counted down to −17 eV. A shell may have gaps between its marks, so its centre is a mean and needn't be a level. Weight in a distant band can pull a mark far out, and the centre too.", "The shares of the highest filled and the lowest empty state are means over any states that are degenerate with them. Those within 0.3 eV can differ, since a flatter band nearby can outweigh that state.", "The rest of the states lies in shells that aren't named, such as most elements' outer s, or in no orbital, as between the atoms. Most metals' empty p shells aren't projected on, so their neighbours' counts and shares take in part of that weight.", "The empty d shell of Sr is projected on for the shares, and not for the counts.", "The d shell of Sr is wide enough to take in part of the neighbours' states, so its weight in the filled states can be too high.", "These states are calculated without spin–orbit coupling, which would split Br 4p and Sn 5p.", "The remaining notes are on the crystal's structure and ground state.", "The gap of a halide in r²SCAN+rVV10 is typically 25 to 35% too narrow, by our tests.", "With spin–orbit coupling a gap in r²SCAN+rVV10 is usually too narrow, so it needn't be nearer the real one than the gap without."], "structure": {"cell": {"a": 6.886, "c": 13.143}, "sites": [["Sr", "2a", 0, 0, 0], ["Sn", "2a", 0, 0, 0.3325], ["Ge", "2a", 0, 0, 0.6681], ["Br", "4c", 0.1916, 0.1916, 0.5069], ["Br", "4c", 0.1966, 0.1966, 0.8204], ["Br", "4c", 0.2115, 0.2115, 0.1705]], "relaxed_in": "r²SCAN+rVV10", "starting_structure": "a calculated one from the Alexandria database"}, "values": {"filled_shells": {"Sn 5s": {"electrons_per_atom": 1.9, "centre_eV": -5.29, "lower_mark_eV": -7.8, "upper_mark_eV": -0.6}, "Sn 5p": {"electrons_per_atom": 1.4, "centre_eV": null, "lower_mark_eV": null, "upper_mark_eV": -2.6}, "Ge 4s": {"electrons_per_atom": 2.0, "centre_eV": -6.68, "lower_mark_eV": -9.3, "upper_mark_eV": -1.0}, "Ge 4p": {"electrons_per_atom": 1.6, "centre_eV": null, "lower_mark_eV": null, "upper_mark_eV": -2.8}, "Br 4p": {"electrons_per_atom": 5.5, "centre_eV": -2.6, "lower_mark_eV": -4.2, "upper_mark_eV": -1.5}}, "shares_within_0.3_eV_of_the_valence_band_top_percent": {"Br 4p": 64, "Sn 5s": 19, "Ge 4s": 12, "Sr 4d": 2, "Ge 4p": 1, "Sn 5p": 1, "the rest": 2}, "shares_within_0.3_eV_of_the_conduction_band_bottom_percent": {"Ge 4p": 38, "Sn 5p": 34, "Br 4p": 11, "Sr 4d": 4, "the rest": 13}, "shares_of_the_highest_filled_state_percent": {"Br 4p": 65, "Sn 5s": 19, "Ge 4s": 13, "Ge 4p": 1, "the rest": 1}, "shares_of_the_lowest_empty_state_percent": {"Ge 4p": 41, "Sn 5p": 32, "Br 4p": 11, "Sr 4d": 4, "Sn 5s": 1, "the rest": 11}}, "ground_state": {"method": "r²SCAN+rVV10", "program": "our DFT code", "energy_above_hull_meV_per_atom": 66, "magnetic_order": "none"}, "notes_on_the_results": {"notes": ["Part of Sn 5p lies far down, among the s bands, which pull its lower mark down to −14.8 eV, and can pull its centre too, which comes out at −4.73 eV, so neither is given as a value.", "Part of Ge 4p lies far down, among the s bands, which pull its lower mark down to −14.5 eV, and can pull its centre too, which comes out at −4.88 eV, so neither is given as a value."]}, "run_times": {"this_property": ["Our DFT code, r²SCAN+rVV10 single point with density of states, 2 runs (18 atoms, 48 k-points, 320-point k-mesh for the density of states): 94 s to 1.8 min each on 16 vCPUs (Intel Xeon).", "Of these, the runs added for the analysis of the shells (methods run: r²SCAN+rVV10) used 25 vCPU-minutes.", "Of these, the runs added for the analysis of the band edges (methods run: r²SCAN+rVV10) used 29 vCPU-minutes.", "A calculation may also rest on runs that weren't added for it."]}}